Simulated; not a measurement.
{"reaction": "Zn(NEtMe)2 + NH3 → Zn(NH2)(NEtMe) + HNEtMe", "what": "Exchange of NEtMe in bis(ethylmethylamido)zinc with NH3, in the gas", "ligands": {"NEtMe": "ethylmethylamido", "NH2": "amido"}, "about": "Each species is calculated as one uncharged molecule in vacuum, in its lowest form found, whatever its form in a real solid, liquid or vapour. Molecules are chosen to fill series, and some have never been made.", "series": ["Exchange of NEtMe in M(NEtMe)2 with NH3, in the gas", "Exchange of X in ZnX2 with NH3, in the gas", "Exchange of NEtMe in Zn(NEtMe)2 with a co-reactant, in the gas"], "method": {"program": "The DFT code, in Gaussian basis sets, with all electrons and scalar relativity (X2C).", "structures": "Shapes, conformers and spins were searched with the learned potential OrbMol-v2. The lowest few of each spin were then relaxed in PBE0-D3(BJ), which also gave the harmonic vibrations. That used x2c-TZVPPall on C and H, and the energies' basis on other atoms.", "energies": "Single points on those structures, each with a search for lower electronic states, in x2c-TZVPPall (quadruple zeta from K on) with added diffuse functions, and with no counterpoise correction. Open shells are unrestricted, and so is a singlet where that lowers it. Each species has the spin that is lowest in ωB97M-V, which is the main method. ωB97M(2) is a double hybrid.", "CCSD(T)": "On restricted Hartree–Fock orbitals, in x2c-TZVPPall, plus MP2's change on going to x2c-QZVPPall with added diffuse functions. Hf to Hg instead have cc-pwCVTZ-PP and cc-pwCVQZ-PP, with core potentials. The valence is correlated, with any shells just under it, and the rest is frozen. It isn't extrapolated to a complete basis.", "thermal_terms": "An ideal gas at 1 bar, of rigid rotors with PBE0-D3(BJ)'s unscaled harmonic vibrations. The entropy of modes under about 100 cm⁻¹ is damped by Grimme's formula. Only one conformer counts, so entropies and free energies of floppy molecules are rough. All the methods share these terms, and the spin–orbit shift.", "charges_and_bond_orders": "Intrinsic charges and spin populations come from the DFT code's own form of intrinsic atomic orbitals, and bond orders are Wiberg–Mayer indices in similar orbitals.", "spin_orbit_coupling": "Only degenerate radicals' first-order lowering is counted, from their PBE0 orbitals, or for a free atom from the DFT code's built-in PBE atom."}, "check_against_measurements": "This reaction counts as unchecked, as the check had too few cases like it. On 30 measured exchange enthalpies (nearly all the mean, per ligand, of replacing all of a centre's halides, methyls or hydrides with HF or water), ωB97M-V is off by a mean of 5 kJ/mol (11%), and passes the marks that were set beforehand.", "check_of_the_search": "Of 139 random reactions that were searched again, with 2.5 times the effort and other random starts, 0 of 263 species and 2 of 32 saddles came out over 4 kJ/mol lower. The largest fall in a barrier was 41 kJ/mol (13%). The reaction enthalpies moved by a mean of 0.1 kJ/mol (0.04%). That leaves out 1 whose repeat hadn't ended.", "products_less_reactants": {"enthalpy_at_298_K_kJ_per_mol": {"ωB97M-V": -3.3, "PBE0-D3(BJ)": -2.1, "r²SCAN-D4": -0.3, "ωB97M(2)": -0.8, "CCSD(T)": 3.6}, "agreement": "The 5 values leave its sign open, as at least one is within 4 kJ/mol of zero. They span 7 kJ/mol.", "its_parts_kJ_per_mol": {"ωB97M-V electronic energy": -4.9, "spin–orbit shift": 0.0, "PBE0-D3(BJ) zero-point energy": 5.4, "heating to 298 K": -3.8}, "PBE0-D3(BJ)_entropy_at_298_K_J_per_mol_K": 32, "ωB97M-V_Gibbs_energy_at_1_bar_kJ_per_mol": {"298 K": -13, "500 K": -22, "700 K": -31}, "D3(BJ)_dispersion's_part_of_PBE0's_value_kJ_per_mol": 6.7}, "barrier": {"path": "One step, in the reactant's spin, in which one molecule of the co-reactant binds to the centre, and passes a hydrogen to the leaving ligand's donor atom. No other mechanism was searched, and one may be faster. Any complex of the two reactants isn't calculated here. Where a Lewis acid meets a base such as NH3 or H2O, the barrier from their complex can be higher by 100 kJ/mol or more.", "search": "It's the lowest found in 40 tries with the learned potential OrbMol-v2, refined in PBE0-D3(BJ). Only the potential's own saddle, which lies close by, was followed downhill to both sides.", "check_against_measurements": "This kind of step is unchecked, as the check had no such case. A check on 9 measured activation energies (of β-hydride elimination from alkyls of B, Al and Ga, and of the decay of SiH4, Si2H6 and GeH4) missed its marks, as only 5 gave a saddle in PBE0. With ωB97M-V added for such saddles, 9 of the same cases give one, and ωB97M-V is off by a mean of 10 kJ/mol (6.3%), and most on Si2H6, whose saddle lies under its products. Its changes between like molecules are 83% off, and too few are clear for a verdict.", "from_the_separate_reactants_to_the_saddle_without_tunnelling": {"enthalpy_at_298_K_kJ_per_mol": {"ωB97M-V": 3.7, "PBE0-D3(BJ)": -6.5, "r²SCAN-D4": -7.7, "ωB97M(2)": 4.4, "CCSD(T)": -2.1}, "agreement": "The 5 values disagree on its sign. They span 12 kJ/mol.", "its_parts_kJ_per_mol": {"ωB97M-V electronic energy": 11.2, "spin–orbit shift": 0.0, "PBE0-D3(BJ) zero-point energy": -2.1, "heating to 298 K": -5.4}, "PBE0-D3(BJ)_entropy_at_298_K_J_per_mol_K": -160, "ωB97M-V_Gibbs_energy_at_1_bar_kJ_per_mol": {"298 K": 51, "500 K": 83, "700 K": 115}, "D3(BJ)_dispersion's_part_of_PBE0's_value_kJ_per_mol": -13.8}, "saddle_in_PBE0-D3(BJ)": {"imaginary_wavenumber_cm⁻¹": 1313, "breaking": [{"bond": "N–H", "length_Å": 1.281, "order": 0.48}, {"bond": "Zn–N", "length_Å": 2.013, "order": 0.28}], "forming": [{"bond": "N–H", "length_Å": 1.336, "order": 0.41}, {"bond": "Zn–N", "length_Å": 2.03, "order": 0.27}], "moving_hydrogen's_intrinsic_charge_e": 0.28, "centre's_intrinsic_charge_e": 1.39, "atoms_Å": "Zn 0.000 0.000 0.000; C -2.610 0.852 1.653; C -1.892 2.061 1.090; N -0.504 1.777 0.799; C 0.190 2.945 0.305; H -2.141 0.509 2.578; H -2.603 0.021 0.940; H -3.653 1.084 1.873; H -1.960 2.893 1.807; H -2.412 2.403 0.182; H -0.201 3.285 -0.663; H 0.109 3.789 1.005; H 1.254 2.728 0.173; C -1.545 0.549 -2.581; C -0.856 -0.797 -2.639; N -0.133 -1.106 -1.439; C 0.511 -2.388 -1.501; H -0.819 1.354 -2.431; H -2.084 0.754 -3.508; H -2.265 0.586 -1.759; H -1.613 -1.575 -2.840; H -0.181 -0.815 -3.512; H 1.052 -2.600 -0.576; H -0.211 -3.207 -1.653; H 1.237 -2.451 -2.328; N 0.856 -0.015 1.841; H 0.210 1.080 1.688; H 0.503 -0.647 2.548; H 1.859 0.034 1.954"}}, "rates": {"method": "Transition-state theory for this one path, with no tunnelling or recrossing, for a free precursor molecule in 100 Pa of the co-reactant. It's capped where the step or its reverse would outrun the collisions of hard spheres 5 Å across. Where the two bind by over about 90 kJ/mol, most of the precursor can be held as their complex, and reacts more slowly than this. It's the forward rate alone, in the high-pressure limit, so a small molecule at a reactor's pressure can be far slower, and a surface far faster. The rates aren't checked against measurements, and an error of 10 kJ/mol changes one 8-fold at 300 °C. The methods share their entropies, whose error can be tenfold too, and isn't in the spread.", "200 °C": {"log10_of_the_rate_per_s": {"ωB97M-V": 1.2, "PBE0-D3(BJ)": 2.4, "r²SCAN-D4": 2.5, "ωB97M(2)": 1.2, "CCSD(T)": 1.9}, "spread_across_methods_in_powers_of_ten": 1.3, "in_ωB97M-V": {"set_by": "the saddle", "ΔH_kJ_per_mol": 4, "log10_of_the_prefactor_of_exp(−ΔH/RT)_per_s": 1.7}}, "300 °C": {"log10_of_the_rate_per_s": {"ωB97M-V": 1.4, "PBE0-D3(BJ)": 2.4, "r²SCAN-D4": 2.5, "ωB97M(2)": 1.4, "CCSD(T)": 2.0}, "spread_across_methods_in_powers_of_ten": 1.1, "in_ωB97M-V": {"set_by": "the saddle", "ΔH_kJ_per_mol": 5, "log10_of_the_prefactor_of_exp(−ΔH/RT)_per_s": 1.9}}, "400 °C": {"log10_of_the_rate_per_s": {"ωB97M-V": 1.6, "PBE0-D3(BJ)": 2.4, "r²SCAN-D4": 2.5, "ωB97M(2)": 1.5, "CCSD(T)": 2.0}, "spread_across_methods_in_powers_of_ten": 0.9, "in_ωB97M-V": {"set_by": "the saddle", "ΔH_kJ_per_mol": 6, "log10_of_the_prefactor_of_exp(−ΔH/RT)_per_s": 2.1}}}, "species": [{"species": "Zn(NEtMe)2", "name": "bis(ethylmethylamido)zinc", "formula": "C6H16N2Zn", "spin": "singlet", "starts_relaxed": {"by the learned potential": 32, "by DFT, until clearly higher": 3}, "in_PBE0-D3(BJ)": {"bonds_to_the_centre": [{"ligand": "NEtMe", "count": 2, "distances_Å": {"Zn–N": 1.795}, "bond_order": 0.53, "relaxed_force_constant_N_per_m": 357, "ligand's_intrinsic_charge_e": -0.67}], "angles_degrees": {"N–Zn–N": [179]}, "centre's_charge_e": {"intrinsic": 1.34, "Bader": 1.06}, "dipole_moment_D": 0.23, "highest_filled_level_eV": -5.64, "orbital_gap_eV": 5.38, "zero_point_energy_kJ_per_mol": 575.3, "entropy_at_298_K_J_per_mol_K": 479, "strongest_harmonic_infrared_bands_[cm⁻¹,km/mol]": [[1219, 136], [1284, 142], [2937, 202], [2951, 496], [3095, 112]], "atoms_Å": "Zn 0.000 0.000 0.000; C -2.312 0.537 1.847; C -1.279 1.637 1.951; N -0.166 1.435 1.065; C 0.815 2.482 1.147; H -1.878 -0.435 2.101; H -2.718 0.476 0.833; H -3.146 0.714 2.528; H -0.931 1.706 2.996; H -1.763 2.605 1.736; H 0.387 3.465 0.893; H 1.241 2.573 2.159; H 1.645 2.303 0.460; C -1.052 -0.258 -2.806; C -0.294 -1.504 -2.403; N 0.202 -1.437 -1.056; C 0.914 -2.622 -0.661; H -0.411 0.627 -2.750; H -1.419 -0.334 -3.830; H -1.916 -0.097 -2.154; H -0.956 -2.379 -2.520; H 0.537 -1.664 -3.111; H 1.275 -2.543 0.367; H 0.279 -3.520 -0.716; H 1.790 -2.812 -1.301"}}, {"species": "NH3", "name": "ammonia", "formula": "H3N", "smiles": "N", "spin": "singlet"}, {"species": "Zn(NH2)(NEtMe)", "name": "amido(ethylmethylamido)zinc", "formula": "C3H10N2Zn", "spin": "singlet", "starts_relaxed": {"by the learned potential": 32, "by DFT, until clearly higher": 2}, "in_PBE0-D3(BJ)": {"bonds_to_the_centre": [{"ligand": "NH2", "count": 1, "distances_Å": {"Zn–N": 1.799}, "bond_order": 0.58, "relaxed_force_constant_N_per_m": 306, "ligand's_intrinsic_charge_e": -0.66}, {"ligand": "NEtMe", "count": 1, "distances_Å": {"Zn–N": 1.795}, "bond_order": 0.52, "relaxed_force_constant_N_per_m": 357, "ligand's_intrinsic_charge_e": -0.68}], "angles_degrees": {"N–Zn–N": [177]}, "centre's_charge_e": {"intrinsic": 1.34, "Bader": 1.06}, "dipole_moment_D": 0.64, "highest_filled_level_eV": -5.69, "orbital_gap_eV": 5.18, "zero_point_energy_kJ_per_mol": 353.5, "entropy_at_298_K_J_per_mol_K": 395, "strongest_harmonic_infrared_bands_[cm⁻¹,km/mol]": [[416, 110], [1220, 70], [1282, 67], [2939, 80], [2953, 256]], "atoms_Å": "Zn 0.000 0.000 0.000; N 0.875 1.555 0.234; H 1.811 1.625 -0.137; H 0.873 1.959 1.159; C -2.446 -0.222 -1.723; C -2.098 -1.566 -1.121; N -0.928 -1.509 -0.289; C -0.586 -2.781 0.288; H -1.630 0.152 -2.348; H -3.337 -0.290 -2.350; H -2.648 0.518 -0.942; H -2.961 -1.935 -0.541; H -1.953 -2.297 -1.934; H 0.305 -2.706 0.915; H -1.396 -3.179 0.919; H -0.380 -3.541 -0.482"}}, {"species": "HNEtMe", "name": "ethylmethylamine", "formula": "C3H9N", "smiles": "CCNC", "spin": "singlet"}], "run_times": ["search over shapes, conformers and spins, with the learned potential OrbMol-v2, 4 runs (4 to 25 atoms): 11 to 89 s each on 4 vCPUs (AMD EPYC).", "PBE0-D3(BJ) relaxations and vibrations, in the DFT code, 2 runs (16 to 25 atoms): 229 to 481 s each on 8 vCPUs (AMD EPYC).", "single points in four functionals, with PBE0's charges and bond orders, in the DFT code, 2 runs (16 to 25 atoms): 92 to 199 s each on 8 vCPUs (AMD EPYC).", "PBE0-D3(BJ) relaxations and vibrations, in the DFT code, 2 runs (4 to 13 atoms): 7 to 25 s each on 4 vCPUs (AMD EPYC).", "single points in four functionals, with PBE0's charges and bond orders, in the DFT code, 2 runs (4 to 13 atoms): 15 to 39 s each on 4 vCPUs (AMD EPYC).", "CCSD(T) in a triple-zeta basis, and MP2 in a quadruple-zeta one, in the DFT code, 2 runs (25 to 29 atoms): 27 to 44 s each on one H200.", "CCSD(T) in a triple-zeta basis, and MP2 in a quadruple-zeta one, in the DFT code (4 atoms): 3 s on 4 vCPUs (AMD EPYC).", "CCSD(T) in a triple-zeta basis, and MP2 in a quadruple-zeta one, in the DFT code (16 atoms): 229 s on 16 vCPUs (AMD EPYC).", "CCSD(T) in a triple-zeta basis, and MP2 in a quadruple-zeta one, in the DFT code (13 atoms): 26 s on 8 vCPUs (AMD EPYC).", "search for the saddle point, with the learned potential OrbMol-v2 (29 atoms): 397 s on 4 vCPUs (Intel Xeon).", "PBE0-D3(BJ) saddle search and vibrations, in the DFT code (29 atoms): 160 s on 16 vCPUs (AMD EPYC).", "single points in four functionals, with PBE0's charges and bond orders, in the DFT code (29 atoms): 124 s on 16 vCPUs (AMD EPYC)."]}